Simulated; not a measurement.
{"formula": "AcIF2", "space_group": "P-3m1", "property": "electric field gradients and quadrupole couplings", "method": {"name": "r²SCAN+rVV10", "program": "dft", "known_error": "In our tests on 74 crystals, 83 quadrupole couplings of various elements lay typically 10% from the measured ones, and within 25% four times in five, though small ones can be far off."}, "notes": ["The gradients are for atoms at rest. Vzz is the tensor's principal value of largest size. A coupling is the size of eQVzz/h, for the isotope's tabulated quadrupole moment Q (Stone, IAEA, INDC(NDS)-0833, 2021). A site's number counts its element's sites in the structure's order.", "Spin–orbit coupling is left out, which can move the gradients at and beside I. In our tests it moved some heavy elements' by next to nothing, and Bi's in Bi₂Se₃ by over half.", "We haven't compared a gradient at Ac with measurement, so the known error doesn't cover it.", "The remaining notes are on the crystal's structure and ground state.", "The gap of a halide in r²SCAN+rVV10 is typically 25 to 35% too narrow, by our tests.", "With spin–orbit coupling a gap in r²SCAN+rVV10 is usually too narrow, so it needn't be nearer the real one than the gap without."], "values": {"sites": {"Ac": {"Vzz_1e21_V_per_m2": 12.8, "asymmetry": 0.0}, "I": {"Vzz_1e21_V_per_m2": 2.7, "asymmetry": 0.0, "Vzz_axis": "along c (towards a neighbouring F)", "isotope": "127I", "quadrupole_coupling_size_MHz": 44.9, "highest_NQR_line_MHz": 13.5}, "F1": {"Vzz_1e21_V_per_m2": -2.1, "asymmetry": 0.0}, "F2": {"Vzz_1e21_V_per_m2": 0.89, "asymmetry": 0.0}}}, "structure": {"cell": {"a": 4.344, "c": 11.736}, "sites": [["Ac", "2d", "1/3", "2/3", 0.1545], ["I", "2d", "1/3", "2/3", 0.6469], ["F", "2c", 0, 0, 0.1358], ["F", "2d", "1/3", "2/3", 0.941]], "relaxed_in": "r²SCAN+rVV10", "starting_structure": "a guess, made by putting other elements into another crystal's structure, and relaxing or resizing it with learned potentials"}, "ground_state": {"method": "r²SCAN+rVV10", "program": "dft", "energy_above_hull_meV_per_atom": 0, "magnetic_order": "none"}, "notes_on_the_results": {"notes": ["By Löwdin's projections, I's p orbital along the axis of Vzz holds 1.73 electrons, and the two across it 1.75 each on average. These counts move charge from anions to cations, so they compare only between sites with like neighbours, and to about 0.03 electron. In our tests an imbalance of under 0.2 electron followed the gradient poorly."]}, "run_times": {"this_property": ["r²SCAN+rVV10 single point with electric field gradients (8 atoms, 243 k-points): 35 s on 4 vCPUs (Intel Xeon).", "r²SCAN+rVV10 single point (8 atoms, 243 k-points): 46 s on 4 vCPUs (Intel Xeon).", "Together these used 5.4 vCPU-minutes."]}}